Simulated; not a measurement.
{"subject": "Segregation of Si in place of Ti to the Σ5 (210)[001] symmetric tilt boundary of TiN (rock salt)", "series": ["Guests in place of Ti at the Σ5 (210)[001] symmetric tilt boundary of TiN (rock salt), in which the guest changes", "Si in place of Ti at the grain boundaries of TiN (rock salt), in which the boundary changes"], "method": "Plane-wave PAW r²SCAN, at a cutoff of 510 eV, with no spin–orbit coupling, zero-point energy or entropy. The periodic cell has 208 sites and one guest for every 0.80 nm² of the boundary, 8.5 Å from its images. Its size is fixed, and its second boundary, whose atoms are held, is 13.3 Å away. The learned potential PET-MAD proposed forms at the boundary from 30 starts. r²SCAN relaxed 3 of those forms, mostly the likeliest to be lowest. The perfect crystal, in a cell of 128 sites, was searched likewise. Throughout, the perfect crystal included, the guest replaces one Ti atom. It may prefer another sort of site, which isn't compared here. A guest beside a vacancy wasn't tried, and a large one may lie lower there. Relaxations ran to 0.015 eV/Å, looser than the program's default, on 5 k-points with a Gaussian smearing of 0.25 eV. Each energy is a single point on 28 k-points, at a smearing of 0.15 eV, with a search for lower electronic states, extrapolated to no smearing. In those the program solves a few k-points and interpolates to the rest, which isn't its default, and the search's trials take a coarser mesh. The other cells' meshes are about as dense. The other methods are such single points on r²SCAN's lowest structures, scaled to their own volume of TiN: PBEsol (480 eV, lengths × 0.9931) and RPBE (480 eV, lengths × 1.01). Neighbours are an element's atoms up to 1.25 times as far as its nearest. A segregation energy is a form's energy less that of the guest's lowest form in the perfect crystal, so a negative one means that the boundary binds it. Whether the guest would dissolve or precipitate isn't tested.", "known_errors": "In our tests on 6 cases in conducting compounds, twice the area moved the lowest segregation energy by 0.03 eV on average (3% of the mean size, and at most 0.05 eV), and the change in the work of separation by 0.02 eV on average (2% of the mean size, and at most 0.03 eV). Harder searches on other potentials found a form over 0.05 eV lower, in the bulk or at the boundary, in 1 of 20 random cases, and on the faces in 1 of 20. The wider cells were of NiAl, RuAl and TiN, the searches were in those, ZrN and TaN, and neither had a silicide or an antisite.", "lab_check": "Too few measurements could be compared to pass or fail our segregation energies in conducting compounds. Against the only one, a loosely measured free energy in NiAl, r²SCAN bound the guest too strongly, by 438% of the measured size.", "clean_boundary": {"method": "r²SCAN", "crystal": "rock salt", "sigma": 5, "disorientation_deg": 36.87, "energy_J_m2": 1.81, "excess_volume_A": 0.96, "work_of_separation_J_m2": 2.73, "roomiest_hole_radius_A": 2.38, "roomiest_hole_radius_in_the_bulk_A": 1.83, "repeat_in_coincidence_cells": 1, "found_by": "A search of 659 trials on interatomic potentials, ranked by the learned PET-MAD, varied the grains' slide, the boundary's number of atoms and its repeat, at the crystal's composition. r²SCAN relaxed the lowest candidates, and this is the lowest of those that ended soundly, or the simplest that ties with it."}, "in_the_perfect_crystal": [{"form": "in place of Ti", "r²SCAN": {"site_without_the_guest": {"neighbours": "6 N at a mean 2.12 Å", "Voronoi_volume_A3": 9.5}, "guest_to_neighbours_A": {"N": [1.95, 1.95, 1.95, 1.95, 1.95, 1.95]}, "guest_Voronoi_volume_A3": 7.4, "largest_move_of_the_host_A": 0.17, "guest_Bader_charge_e": 3.06}}], "at_the_boundary": [{"form": "off its site, 0.7 Å from the plane, with one Ti site (the tightest) left empty 2.2 Å away", "such_places_per_nm2": 9.99, "r²SCAN": {"site_without_the_guest": {"neighbours": "6 N at a mean 2.12 Å", "Voronoi_volume_A3": 9.5}, "guest_off_that_site_A": 2.21, "guest_to_neighbours_A": {"N": [1.74, 1.78]}, "guest_Voronoi_volume_A3": 14.1, "largest_move_of_the_host_A": 0.15, "guest_Bader_charge_e": 0.91, "segregation_energy_eV": -0.93}}, {"form": "in place of Ti, 1.0 Å from the plane", "such_places_per_nm2": 9.99, "r²SCAN": {"site_without_the_guest": {"neighbours": "5 N at a mean 2.06 Å", "Voronoi_volume_A3": 11.3}, "guest_to_neighbours_A": {"N": [1.76, 1.77, 1.82, 1.82]}, "guest_Voronoi_volume_A3": 9.0, "largest_move_of_the_host_A": 0.37, "guest_Bader_charge_e": 3.09, "segregation_energy_eV": -0.57}}, {"form": "in place of Ti, 2.0 Å from the plane (the roomiest site)", "such_places_per_nm2": 9.99, "r²SCAN": {"site_without_the_guest": {"neighbours": "5 N at a mean 2.07 Å", "Voronoi_volume_A3": 11.9}, "guest_to_neighbours_A": {"N": [1.76, 1.77, 1.79, 1.81]}, "guest_Voronoi_volume_A3": 9.3, "largest_move_of_the_host_A": 0.36, "guest_Bader_charge_e": 3.07, "segregation_energy_eV": -0.32}}], "lowest_form": {"segregation_energy_eV": {"r²SCAN": -0.93, "PBEsol": -0.24, "RPBE": -0.64}, "agreement": "The methods agree on the sign. In r²SCAN, PBEsol and RPBE the boundary binds the guest. They span 0.69 eV, or 74% of the largest."}, "cohesion": {"method": "The cell is parted at the weakest cut that was found for the clean boundary (others may be as weak) by 13 Å of vacuum, with a dipole correction, and relaxed. The change in the work of separation is the guest's energy on the faces less that in its lowest form at the boundary (Rice and Wang's measure), so a positive one strengthens it and a negative one embrittles it. This is ideal brittle parting, with no plasticity, and it matters only as far as the guest gathers there. r²SCAN relaxed 3 of the potential's forms on the faces.", "lab_check": "Too few measurements could be compared to pass or fail our changes to cohesion in conducting compounds. r²SCAN had the right sign for 0 of 2 guests that mechanical tests find to strengthen NiAl's boundaries, or for 2 of 2 with the guest left where the cut finds it. No other compound was checked.", "with_the_guest_in_its_lowest_form_on_or_just_under_either_face": {"form": "0.5 Å beyond the outermost plane of a face that ends in N and Ti, with one Ti site left empty 2.3 Å away", "r²SCAN": {"site_without_the_guest": {"neighbours": "6 N at a mean 2.13 Å", "Voronoi_volume_A3": 9.6}, "guest_off_that_site_A": 2.32, "guest_to_neighbours_A": {"N": [1.77, 1.87]}, "largest_move_of_the_host_A": 0.11, "guest_Bader_charge_e": 0.81, "change_in_work_function_eV": 0.64, "segregation_energy_eV": -1.61}, "change_in_work_of_separation_eV_per_guest": {"r²SCAN": -0.68, "PBEsol": -0.53, "RPBE": -0.67}, "at_this_coverage": {"r²SCAN": {"J_m2": -0.14, "percent_of_the_clean_work": -5.0}}, "agreement": "The methods agree on the sign. In r²SCAN, PBEsol and RPBE it lowers the work of separation of the boundary. They span 0.15 eV, or 22% of the largest."}, "with_the_guest_left_where_that_cut_finds_it": "the same form"}, "structure": {"about": "The lowest form at the boundary, relaxed in r²SCAN, in Å, from the guest outwards. The boundary is normal to z.", "cell": [[8.464, 0.0, 0.0], [0.0, 9.463, 0.0], [0.0, 0.0, 26.529]], "atoms": "Si 0.00 0.00 0.00; N 0.00 -1.17 -1.30; N 0.00 1.76 -0.29; Ti 0.00 1.94 1.79; Ti -2.15 -1.11 -1.35; Ti 2.15 -1.11 -1.35; Ti 0.00 -1.04 2.61; Ti -2.14 1.80 -0.34; Ti 2.14 1.80 -0.34; Ti 0.00 -2.94 -0.31; N -2.16 0.78 -2.18; N 2.16 0.78 -2.18; N -2.12 1.90 1.68; N 2.12 1.90 1.68; N 0.00 -2.93 1.67; N -2.13 -1.05 2.60; N 2.13 -1.05 2.60; N 0.00 0.87 3.51; N -2.11 -2.95 -0.30; N 2.11 -2.95 -0.30; Ti 0.00 -2.03 -3.14; Ti 0.00 3.48 -1.38; Ti -2.12 -2.78 1.69; Ti 2.12 -2.78 1.70; Ti -2.13 0.76 3.47; Ti 2.13 0.76 3.47; N 0.00 -0.19 -4.14; N 0.00 2.72 -3.16; N -2.11 -2.06 -3.11; N 2.11 -2.06 -3.11; N -2.11 3.57 -1.23; N 2.11 3.57 -1.23; N 0.00 -3.97 -2.13; Ti -2.05 -0.11 -4.03; Ti 2.05 -0.12 -4.03; N 0.00 3.70 2.61; N -4.23 -1.11 -1.21; Ti -2.09 2.58 -3.13; Ti 2.09 2.58 -3.13; N -4.23 1.76 -0.30; Ti -4.23 0.69 -2.12; N 0.00 -2.00 4.47; Ti -4.23 1.95 1.71; Ti -2.11 -4.04 -2.08; Ti 2.11 -4.04 -2.08; Ti -2.11 3.64 2.74; Ti 2.11 3.64 2.74; Ti -4.23 -2.85 -0.34; Ti -4.23 -1.10 2.73; Ti 0.00 1.72 -4.94; Ti 0.00 -3.93 3.47; Ti 0.00 2.73 4.54; Ti -2.09 -2.02 4.51; Ti 2.09 -2.02 4.51; N -4.23 -2.87 1.67; Ti 0.00 -0.07 5.40; N -4.23 0.85 3.49; N -2.12 -3.87 3.50; N 2.12 -3.87 3.50; N -2.12 2.73 4.48; N 2.12 2.73 4.48; Ti -4.23 -2.08 -3.14; Ti -4.23 3.55 -1.37; N -2.11 1.73 -5.04; N 2.12 1.73 -5.04; N -2.11 -0.11 5.42; N 2.12 -0.11 5.42; N 0.00 -2.98 -5.05; N -4.23 -0.17 -4.06; N -4.23 2.67 -3.11; Ti 0.00 -1.13 -6.00; Ti 0.00 4.64 -4.06; N -4.23 -3.96 -2.12; N -4.23 3.69 2.58; Ti -2.12 -2.96 -4.99; Ti 2.12 -2.96 -5.00; N -2.11 -1.10 -5.96; N 2.12 -1.10 -5.96; N -2.11 4.57 -4.04; N 2.12 4.57 -4.04; N -4.23 -2.00 4.47; N 0.00 1.78 6.41; Ti -4.23 -3.96 3.46; Ti -4.23 2.72 4.52; Ti -4.23 1.75 -4.98; Ti -4.23 -0.07 5.43; N 0.00 0.80 -6.87; Ti -2.11 1.80 6.36; Ti 2.11 1.80 6.36; N 0.00 3.63 -5.95; Ti 0.00 -2.94 6.35; N 0.00 4.63 5.43; N -4.23 -3.00 -5.04; Ti -2.11 0.78 -6.91; Ti 2.12 0.78 -6.91; Ti -2.10 3.64 -5.95; Ti 2.11 3.64 -5.95; N -2.12 -2.94 6.40; N 2.12 -2.94 6.40; Ti -4.23 -1.10 -5.95; N 0.00 -1.06 7.31; Ti -4.23 4.60 -4.06; Ti -2.12 4.66 5.44; Ti 2.12 4.66 5.44; Ti -2.12 -1.06 7.32; Ti 2.12 -1.06 7.32; N -4.23 1.78 6.41; Ti 0.00 -3.95 -6.91; N -4.23 0.80 -6.86; N 0.00 -2.04 -7.88; N -4.23 3.63 -5.95; Ti -4.23 -2.93 6.35; N -2.11 -3.93 -6.87; N 2.12 -3.93 -6.87; Ti 0.00 3.68 7.33; Ti 0.00 2.66 -7.84; N -4.23 4.63 5.42; Ti 0.00 0.82 8.29; Ti -2.12 -2.08 -7.85; Ti 2.12 -2.08 -7.85; N -2.12 3.68 7.32; N 2.12 3.68 7.32; N -4.23 -1.06 7.32; N -2.11 0.83 8.23; N 2.12 0.83 8.23; N -2.11 2.70 -7.85; N 2.12 2.70 -7.85; Ti 0.00 -0.10 -8.77; Ti -4.23 -3.96 -6.91; N -2.12 -0.13 -8.80; N 2.12 -0.13 -8.80; N 0.00 -3.90 8.24; N -4.23 -2.03 -7.85; Ti -4.23 3.68 7.33; Ti -4.23 2.65 -7.83; Ti -4.23 0.82 8.28; Ti -2.12 -3.91 8.28; Ti 2.12 -3.91 8.28; Ti 0.00 -2.04 9.21; N 0.00 2.73 9.22; N -2.11 -2.00 9.22; N 2.12 -2.00 9.22; Ti -4.23 -0.11 -8.77; Ti -2.12 2.69 9.21; Ti 2.12 2.69 9.21; N 0.00 4.60 -8.80; N 0.00 1.75 -9.78; N -4.23 -3.90 8.23; Ti -2.12 4.62 -8.76; Ti 2.12 4.61 -8.76; N 0.00 -0.11 10.16; Ti -2.11 1.85 -9.81; Ti 2.12 1.85 -9.81; Ti 0.00 -2.88 -9.81; Ti -4.23 -2.04 9.21; Ti -2.12 -0.09 10.13; Ti 2.12 -0.09 10.13; N -2.12 -2.98 -9.78; N 2.12 -2.98 -9.78; N -4.23 2.73 9.22; N 0.00 -1.07 -10.70; N -4.23 4.60 -8.80; N -4.23 1.75 -9.77; Ti -2.12 -1.03 -10.54; Ti 2.12 -1.03 -10.54; N -4.23 -0.11 10.16; Ti -4.23 -2.88 -9.81; Ti 0.00 4.64 10.13; Ti 0.00 3.70 -10.54; Ti 0.00 1.85 11.18; N -2.12 4.62 10.16; N 2.12 4.62 10.16; N -2.12 1.76 11.14; N 2.12 1.76 11.14; N -2.12 3.66 -10.70; N 2.12 3.66 -10.70; N 0.00 -2.97 11.14; N -4.23 -1.07 -10.70; Ti 0.00 0.66 -11.57; Ti 2.12 -2.88 11.18; Ti -2.11 -2.88 11.18; N -2.11 0.75 -11.60; N 2.12 0.75 -11.60; Ti -4.23 4.64 10.13; Ti -4.23 3.70 -10.54; Ti 0.00 -1.02 11.90; Ti -4.23 1.86 11.18; N 0.00 -3.98 -11.60; N -4.23 -2.97 11.14; N -2.11 -1.07 12.06; N 2.12 -1.07 12.06; Ti -4.23 0.66 -11.57; Ti -2.12 -4.07 -11.57; Ti 2.12 -4.07 -11.57; N 0.00 3.66 12.06; Ti -2.12 3.71 11.90; Ti 2.12 3.71 11.90; Ti -4.23 -1.02 11.90; N -4.23 -3.98 -11.60; N 0.00 0.75 12.96; Ti -2.11 0.66 12.93; Ti 2.12 0.66 12.93; N -4.23 3.66 12.06; Ti 0.00 -4.07 12.93; N -4.23 0.75 12.96; N -2.12 -3.98 12.96; N 2.12 -3.98 12.96; Ti -4.23 -4.07 12.93"}, "run_times": ["relaxations with the learned potential PET-MAD, which propose the guest's sites, 3 runs (128 to 208 atoms): 80 to 240 s each on 16 vCPUs (AMD EPYC, Intel Xeon).", "r²SCAN relaxation, 7 runs (128 to 208 atoms): 115 to 808 s each on 8 vCPUs (AMD EPYC, AMD EPYC 9755, Intel Xeon).", "r²SCAN single point, with a search for lower electronic states, in the DFT code (128 atoms): 31 s on one H200.", "r²SCAN single point, with a search for lower electronic states, in the DFT code, 2 runs (128 to 208 atoms): 586 to 3,373 s each on 16 vCPUs (AMD EPYC 9755, Intel Xeon).", "PBEsol stresses of the perfect crystal, for its lattice, in the DFT code (2 atoms): 5 s on 16 vCPUs (AMD EPYC).", "PBEsol single point, with a search for lower electronic states, in the DFT code, 2 runs (128 to 208 atoms): 641 to 1,043 s each on 16 vCPUs (AMD EPYC, Intel Xeon).", "PBEsol single point, with a search for lower electronic states, in the DFT code (128 atoms): 26 s on one H200.", "RPBE stresses of the perfect crystal, for its lattice, in the DFT code (2 atoms): 5 s on 16 vCPUs (AMD EPYC).", "RPBE single point, with a search for lower electronic states, in the DFT code, 3 runs (128 to 208 atoms): 256 to 818 s each on 16 vCPUs (AMD EPYC, AMD EPYC 9755).", "RPBE single point, with a search for lower electronic states, in the DFT code (128 atoms): 25 s on one H200.", "r²SCAN single point, with a search for lower electronic states, in the DFT code, 5 runs (208 atoms): 54 to 80 s each on one H100.", "PBEsol single point, with a search for lower electronic states, in the DFT code, 3 runs (208 atoms): 36 to 50 s each on one H100.", "RPBE single point, with a search for lower electronic states, in the DFT code, 2 runs (208 atoms): 32 to 40 s each on one H100.", "r²SCAN relaxation, 2 runs (208 atoms): 18 to 23 s each on one H100.", "r²SCAN relaxation, 3 runs (208 atoms): 491 to 736 s each on 16 vCPUs (AMD EPYC, Intel Xeon 6975P-C).", "r²SCAN single point, with a search for lower electronic states, in the DFT code, in which at least one calculation stopped for want of memory: 200 s on 16 vCPUs (AMD EPYC 9755).", "PBEsol single point, with a search for lower electronic states, in the DFT code, in which at least one calculation stopped for want of memory: 193 s on 16 vCPUs (AMD EPYC)."]}